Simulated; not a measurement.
{"formula": "Na2ZnMnO4", "space_group": "P2/m", "property": "effective masses", "method": {"name": "r²SCAN+U without spin–orbit coupling or phonons, as the bare bands' conductivity masses, averaged over each edge's carriers at 300 K", "program": "The DFT code and BoltzTraP2 26.3.1", "known_error": "We have no test on magnets, whose masses depend strongly on the functional and the U."}, "notes": ["A carrier's mass is the harmonic mean over directions.", "The distance to the next band is the least at one k-point, among the states within 0.1 eV of the edge.", "The moments are held in their order, which a real crystal may have lost at 300 K. Another order, even of nearly the same energy, can halve or double a heavy mass.", "Values are capped at 50 mₑ. A heavier mass is only rough, and the interpolation's noise can make it far too light.", "These masses can depend strongly on the U, and with the same U two codes differed by a quarter in one of our tests. Real carriers in such a crystal may hop as small polarons, which are left out.", "The remaining notes are on the crystal's structure and ground state.", "In our tests on oxides, the gap in r²SCAN with a U missed measured ones by 0.5 eV on average, and was about as often too wide as too narrow.", "r²SCAN+U can choose the wrong magnetic order, or give one to a crystal that really has none."], "caution": "Some of these results are doubtful; see the notes after them.", "structure": {"cell": {"a": 5.282, "b": 2.959, "c": 5.562, "beta": 108.98}, "sites": [["Na", "1a", 0, 0, 0], ["Na", "1e", 0.5, 0.5, 0], ["Zn", "1f", 0, 0.5, 0.5], ["Mn", "1g", 0.5, 0, 0.5], ["O", "2m", 0.2593, 0, 0.6949], ["O", "2n", 0.2923, 0.5, 0.2989]], "relaxed_in": "r²SCAN+U (U = 1.7 eV on Mn)", "starting_structure": "a calculated one from the Alexandria database"}, "values": {"electron_mass_mₑ": 1.9, "electron_masses_by_direction_mₑ": {"along b": 0.98, "along [101]": 1.9, "at 3° from [10−1]": 23}, "electron_density_of_states_mass_mₑ": 3.8, "effective_density_of_conduction_states_at_300_K_per_cm3": 1.9e+20, "distance_to_the_next_conduction_band_of_its_spin_eV": 0.75, "hole_mass_mₑ": 1.6, "hole_masses_by_direction_mₑ": {"along b": 0.74, "along a": 2.0, "normal to the ab plane": "over 50"}, "hole_density_of_states_mass_mₑ": 3.3, "effective_density_of_valence_states_at_300_K_per_cm3": 1.5e+20, "distance_to_the_next_valence_band_of_its_spin_eV": 0.12}, "ground_state": {"method": "r²SCAN+U", "program": "dft", "energy_above_hull_meV_per_atom": 26, "magnetic_order": "antiferromagnetic"}, "notes_on_the_results": {"notes": ["Holes: 0.74 mₑ along b, 2.05 along a and 70 normal to the ab plane, with a harmonic mean of 1.62. Their density-of-states mass, with all bands and valleys, is 3.27 mₑ. At the edge's own wavevector, the next band of its spin lies 0.36 eV lower. Among the states within 0.1 eV of the edge, that vertical distance falls to about 0.12 eV.", "The gap of these bands, 0.94 eV, is well under HSE06's, 2.22, but HSE06 can overstate the gaps of such compounds, so either may be the nearer.", "The magnetic cell is twice as large as the crystal's primitive cell. That folds the bands, so the next band can be the same one, brought from another wavevector."]}, "run_times": {"this_property": ["r²SCAN+U single point with band energies, 6 runs (16 atoms, 240 k-points, spin-polarised): from 12 s (bands at 1 k-point) to 33 s (bands at 320 k-points) on 16 vCPUs (Intel Xeon), summing to 2.5 min.", "BoltzTraP2, band interpolation and Boltzmann transport (16 atoms, 6 bands, 597 irreducible k-points): 6 s on 4 vCPUs (AMD EPYC).", "Together these used 41 vCPU-minutes."]}}